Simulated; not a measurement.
{"formula": "La2IrZn", "space_group": "P2_1/m", "property": "Bader charges", "method": {"name": "r²SCAN, with Bader's analysis of the density", "program": "our DFT code", "known_error": "In our tests on over 100 crystals, our DFT code's and VASP's mean charges of an element differed by 0.01 e in the median, and by about 0.3 e at most, in perchlorates, where our DFT code's match a calculation with all the electrons."}, "notes": ["A Bader charge is not an oxidation state: in a salt it's usually smaller, and in an alloy it also counts how the atoms share the space.", "Our own script averages the atoms' charges, and gives any maximum of the density on a bond between two like atoms of a non-metal or metalloid to those atoms.", "Electrons between the atoms, as in an electride, count as an atom's unless the density has a maximum there.", "The values leave out spin–orbit coupling."], "caution": "The crystal's structure or ground state is in some doubt; see the notes after the results.", "values": {"mean_charges_e": {"La": 1.28, "Ir": -1.91, "Zn": -0.66}, "mean_basin_volumes_Å3": {"La": 24.3, "Ir": 30.6, "Zn": 23.1}}, "structure": {"cell": {"a": 6.119, "b": 4.413, "c": 8.137, "beta": 111.41}, "sites": [["La", "2e", 0.1815, 0.25, 0.4182], ["La", "2e", 0.7255, 0.25, 0.941], ["Ir", "2e", 0.1383, 0.25, 0.784], ["Zn", "2e", 0.6355, 0.25, 0.2849]], "relaxed_in": "r²SCAN", "starting_structure": "a calculated one from the Alexandria database"}, "ground_state": {"method": "r²SCAN", "program": "our DFT code", "energy_above_hull_meV_per_atom": 16, "magnetic_order": "none"}, "notes_on_the_results": {"notes": ["The remaining notes are on the crystal's structure and ground state.", "Learned potentials relaxed some other structures of this formula and put them higher, and DFT didn't calculate them, so one may still be lower."]}, "run_times": {"this_property": ["Our DFT code, r²SCAN single point with Bader charges (8 atoms, 432 k-points): 16 s on 16 vCPUs (AMD EPYC)."]}}